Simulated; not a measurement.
{"formula": "Nb2Mn3Ru", "space_group": "P6_3/mmc", "property": "magnetic ground state among collinear orders", "method": {"name": "r²SCAN", "program": "dft", "known_error": "On metals of V to Ni other than oxides and halides in our tests, it told rightly whether a magnet has a net moment or is an antiferromagnet in 82 of 96, made strong magnets' net moments 14% too large on average, and gave moments to 13 of 22 that have no magnetic order. Its competing phases and elements may have used any of our builds. Put on one zero, their energies agreed within 0.13 meV per atom in nine of ten, but about one magnetic run in fifty ended in another state."}, "notes": ["The moments are spins alone, and a site's is that within a sphere whose radius is about 0.4 of its atom's shortest bond.", "Plain r²SCAN's moments in the antiferromagnetic metals that we tested were about right where the measured ones are large, but 1 to 2 μB too high where those are about 2 μB or less. Plain r²SCAN also gives moments, small or large, to many metals that have no magnetic order.", "r²SCAN's large moments on Mn made several metals' volumes over 5% too large in our tests."], "caution": "Some of these results are doubtful; see the notes after them.", "values": {"magnetic_order": "antiferromagnetic", "kind_of_order_is_decided_in_this_method": true, "net_moment_μB_per_formula_unit": 0.0, "site_moments_μB": {"Nb": [0.09, -0.09], "Mn": [3.0, -3.0, 2.97, -2.97, 2.92, -2.92], "Ru": [0.05, -0.05]}, "list_of_orders": [{"order": "the ground state's order (spins opposed in 2/3 of the Mn–Mn pairs at 2.48 Å, 2/3 at 2.54 Å, 2/3 at 4.31 Å and 1/3 at 4.35 Å)", "energy_meV_per_magnetic_atom": -86}, {"order": "spins opposed in 2/3 of the Mn–Mn pairs at 2.48 Å, none at 2.54 Å, none at 4.31 Å and 2/3 at 4.35 Å", "energy_meV_per_magnetic_atom": -72}, {"order": "spins opposed in 2/3 of the Mn–Mn pairs at 2.48 Å, 2/3 at 2.54 Å, 2/3 at 4.31 Å and 2/3 at 4.35 Å", "energy_meV_per_magnetic_atom": -51}, {"order": "spins opposed in none of the Mn–Mn pairs at 2.48 Å, 2/3 at 2.54 Å, 2/3 at 4.31 Å and 2/3 at 4.35 Å", "energy_meV_per_magnetic_atom": -49}, {"order": "parallel spins on Mn with Nb opposed", "energy_meV_per_magnetic_atom": 0}]}, "structure": {"cell": {"a": 4.992, "c": 8.219}, "sites": [["Nb", "4f", "1/3", "2/3", 0.0651], ["Mn", "6h", 0.8291, 0.6582, 0.25], ["Ru", "2a", 0, 0, 0]], "relaxed_in": "r²SCAN", "starting_structure": "a calculated one, made by putting other elements into a structure from the Materials Project or the Crystallography Open Database and relaxing it with the learned potential PET-OMat"}, "ground_state": {"method": "r²SCAN", "program": "dft", "energy_above_hull_meV_per_atom": 0}, "notes_on_the_results": {"notes": ["By their coarse meshes of k-points, the list's energies can be several meV off.", "Spins are opposed in 2/3 of the Mn–Mn pairs at 2.43 Å and in 2/3 at 2.56 Å.", "This is the lowest state found from 18 collinear starts. The list's distances and energies, per Mn, are from rougher runs with fewer k-points, on the structure relaxed from parallel spins. With the two compared states relaxed and with the full k-points, this state lies 138 meV per Mn below the state whose large Mn spins are parallel. The list leaves out further states, from −42 up.", "By our own fit to the orders' energies, the couplings compete. So a non-collinear order, which this search leaves out, may be lower.", "In its magnetic order, a distortion strains the crystal by up to 1.1% and shifts atoms by up to 0.09 Å, which is averaged out in the structure that is given."]}}